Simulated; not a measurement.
{"formula": "KVP4O12", "space_group": "C2/m", "property": "orbital make-up of the electronic states", "method": {"name": "r²SCAN+U (U = 1 eV on V), with Löwdin's projections of the states", "program": "our DFT code", "known_error": "In our tests on eleven compounds of Cr to Ni, VASP's U, which acts on other orbitals than our DFT code's, gave the d states 1 to 9 points more of the valence edge, in one made the lowest empty state another band's, and moved the d states' centre up by up to 0.4 eV and the anion's p down by up to 0.6 in the five where those were compared, while another choice of orbitals often changes a share by 10 to 60% of itself."}, "notes": ["Our DFT code projects the states on free atoms' orbitals, made orthogonal by Löwdin's method, and our own script averages over energy, so counts and shares are approximate.", "A shell's centre is the mean energy of the middle 80% of its filled states, over all its element's atoms, and its marks are the means around their 10% and 90% points. Its count includes its share of the bonds, so a formally empty shell has one too.", "Energies are from the valence-band top, and states are counted down to −12 eV, or −17 for K 3p. A shell may have gaps between its marks, so its centre is a mean and needn't be a level. Weight in a distant band can pull a mark far out, and the centre too.", "The U lowers the filled states of the shell that it acts on and raises the empty ones, so these figures depend on its size.", "The shares of the highest filled and the lowest empty state are means over any states that are degenerate with them. Those within 0.3 eV can differ, since a flatter band nearby can outweigh that state.", "The rest of the states lies in shells that aren't named, such as most elements' outer s, or in no orbital, as between the atoms. Most metals' empty p shells aren't projected on, so their neighbours' counts and shares take in part of that weight.", "The remaining notes are on the crystal's structure and ground state.", "In our tests on oxides, the gap in r²SCAN with a U missed measured ones by 0.5 eV on average, and was about as often too wide as too narrow.", "r²SCAN+U can choose the wrong magnetic order, or give one to a crystal that really has none."], "caution": "Some of these results are doubtful; see the notes after them.", "values": {"filled_shells": {"K 3p": {"electrons_per_atom": 6.0, "centre_eV": -11.89, "lower_mark_eV": -12.0, "upper_mark_eV": -11.8}, "V 3d": {"electrons_per_atom": 3.0, "centre_eV": -2.17, "lower_mark_eV": -7.0, "upper_mark_eV": -0.1}, "P 3p": {"electrons_per_atom": 1.0, "centre_eV": -6.93, "lower_mark_eV": -10.4, "upper_mark_eV": -3.3}, "O 2p": {"electrons_per_atom": 4.9, "centre_eV": -4.54, "lower_mark_eV": -8.1, "upper_mark_eV": -2.2}}, "shares_within_0.3_eV_of_the_valence_band_top_percent": {"V 3d": 79, "O 2p": 18, "P 3p": 1, "the rest": 2}, "shares_within_0.3_eV_of_the_conduction_band_bottom_percent": {"V 3d": 85, "O 2p": 12, "P 3p": 2, "the rest": 2}, "shares_of_the_highest_filled_state_percent": {"V 3d": 76, "O 2p": 22, "the rest": 2}, "shares_of_the_lowest_empty_state_percent": {"V 3d": 85, "O 2p": 10, "P 3p": 2, "the rest": 2}, "other_spins_edge_below_the_valence_band_top_eV": 1.55, "other_spins_edge_above_the_conduction_band_bottom_eV": 1.24, "top_and_bottom_have_opposite_spins": false}, "structure": {"cell": {"a": 16.894, "b": 12.298, "c": 5.237, "beta": 101.44}, "sites": [["K", "4i", 0.0924, 0, 0.7347], ["V", "4e", 0.25, 0.25, 0], ["P", "8j", 0.0761, 0.2212, 0.1683], ["P", "8j", 0.1874, 0.3804, 0.4696], ["O", "4g", 0, 0.2839, 0], ["O", "4i", 0.3454, 0, 0.6033], ["O", "8j", 0.0518, 0.1226, 0.2901], ["O", "8j", 0.1064, 0.3141, 0.3805], ["O", "8j", 0.1375, 0.2089, 0.9955], ["O", "8j", 0.2123, 0.3735, 0.7596], ["O", "8j", 0.2494, 0.351, 0.3135]], "relaxed_in": "r²SCAN+U (U = 1 eV on V)", "starting_structure": "a guess, made by putting other elements into another crystal's structure, and relaxing or resizing it with learned potentials"}, "ground_state": {"method": "r²SCAN+U", "program": "our DFT code", "energy_above_hull_meV_per_atom": 0, "magnetic_order": "ferromagnetic", "kind_of_order_is_decided_in_this_method": false}, "notes_on_the_results": {"notes": ["What a shell has below the lowest energy that is counted, as in the 2s bands of N, O and F, is left out, so its count can be short. That limit may run through a band here, so the marks and centres of P 3p may depend on it.", "The highest energy at which K 3p holds most of the states is −11.79 eV, and the next band begins 0.30 eV above that.", "The remaining notes are on the crystal's structure and ground state.", "The magnetic order is undecided, since the lowest states are too close to rank with confidence.", "The gap depends on the order: in r²SCAN+U and on the same k-points, another state, with opposed spins and no net moment, has a gap that is 0.06 eV wider.", "The electrons with a U may settle in several states, and this is the lowest that a search found in this cell."]}, "run_times": {"this_property": ["Our DFT code, r²SCAN+U single point with density of states (36 atoms, 45 k-points, 396-point k-mesh for the density of states, spin-polarised): 4.1 min on 16 vCPUs (Intel Xeon)."]}}